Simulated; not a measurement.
{"formula": "Np2O2S", "space_group": "P-3m1", "property": "Bader charges", "method": {"name": "r²SCAN, with Bader's analysis of the density", "program": "our DFT code", "known_error": "In our tests on over 100 crystals, our DFT code's and VASP's mean charges of an element differed by 0.01 e in the median, and by about 0.3 e at most, in perchlorates, where our DFT code's match a calculation with all the electrons."}, "notes": ["A Bader charge is not an oxidation state: in a salt it's usually smaller, and in an alloy it also counts how the atoms share the space.", "Our own script averages the atoms' charges, and gives any maximum of the density on a bond between two like atoms of a non-metal or metalloid to those atoms.", "The values leave out spin–orbit coupling.", "The remaining notes are on the crystal's structure and ground state.", "A partly filled 5f shell has several states in r²SCAN, and a calculation can end in one that is up to 0.1 eV per atom above the lowest, with another gap and another ranking of the magnetic orders.", "The ground state's moments on neptunium are the spins alone, without the orbital moments that spin–orbit coupling brings. The real moments on neptunium, and their order, may be quite different, or they may vanish.", "r²SCAN puts the filled 5f levels of neptunium too high and the empty ones too low, so the real gap may be much wider than r²SCAN's, as it was by 1.5 to 2 eV in our tests of three dioxides.", "With spin–orbit coupling a gap in r²SCAN is usually too narrow, so it needn't be nearer the real one than the gap without.", "r²SCAN can choose the wrong magnetic order, or give one to a crystal that really has none."], "caution": "The crystal's structure or ground state is in some doubt; see the notes after the results.", "structure": {"cell": {"a": 3.927, "c": 6.839}, "sites": [["Np", "2d", "1/3", "2/3", 0.2783], ["O", "2d", "1/3", "2/3", 0.6272], ["S", "1a", 0, 0, 0]], "relaxed_in": "r²SCAN", "starting_structure": "a calculated one from the Materials Project"}, "values": {"mean_charges_e": {"Np": 2.04, "O": -1.36, "S": -1.36}, "mean_basin_volumes_Å3": {"Np": 19.4, "O": 13.4, "S": 25.8}}, "ground_state": {"method": "r²SCAN", "program": "our DFT code", "energy_above_hull_meV_per_atom": 0, "magnetic_order": "antiferromagnetic"}, "notes_on_the_results": {"notes": ["The remaining notes are on the crystal's structure and ground state.", "In its magnetic order, a distortion strains the crystal by up to 0.5% and shifts atoms by up to 0.03 Å, which is averaged out in the structure that is given."]}, "run_times": {"this_property": ["Our DFT code, r²SCAN single point with Bader charges (10 atoms, 216 k-points, spin-polarised): 2.3 min on 16 vCPUs (Intel Xeon)."]}}